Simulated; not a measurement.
{"material": "amorphous Mg₀.₉P₀.₁O₁.₁₅ on GaN", "family": "amorphous insulators on GaN and silicon carbide", "design": {"channel": "GaN", "host": "Mg", "guest": "P", "share": 0.1, "nitrogen": 0}, "what": "one periodic stack of amorphous Mg₀.₉P₀.₁O₁.₁₅ and GaN(0001), with two interfaces", "formula": "Ga120Mg56H18N120O80P6", "method": "Quenched from the melt with the learned potential PET-MAD, and partly relaxed in r²SCAN with the channel's inner planes held. The barriers use this stack's line-up, HSE06 edges for the channel, and dielectric-dependent PBE0 edges for the vibrating glass. The channel is two mirrored halves, whose backs are capped with hydrogen and face each other across a gap.", "check_against_measurements": {"summary": "Barriers for holes were compared with 18 photoemission values from three groups, mostly of simple oxides on GaN. A change of insulator within one group's values was 0.63 eV off, against 1.03 eV for predicting no change, but among the metal oxides alone it was hardly better than predicting no change. Barriers for electrons failed the same check (1.6 eV off, no better than no change), and oxynitrides, the interface's own dipole and the other properties are unchecked.", "properties": {"barrier for holes": {"bar": "missed, with an error in a change of 0.63 eV, where 0.5 was allowed and predicting no change gives 1.03", "least_change_taken_as_resolved": "0.65 eV"}}, "failed": {"barrier for electrons": "an error in a change of 1.63 eV, against a bar of 0.50 and 1.60 for predicting no change"}}, "known_limit": "Against 12 measured cases on GaN and SiC, ten of this method's conduction edges were within about 0.8 eV, as often high as low. MgO's was about 3 eV too low, and that of an oxide of Al and Ti 1.5 eV too high. So a change in the barrier for electrons between insulators was no better than predicting none.", "caveats": ["By our own rule, a cell is partly crystallised if its cations' strongest Bragg peak is over half a perfect crystal's. Glassy ones have 0.15 to 0.4 of it, and some lie between.", "The hybrid's gaps of these glasses can miss those of real films by about 2 eV either way. Silica's is 9.9 eV against a measured 8.9 (Afanas'ev and Stesmans, 2000), and MgO's barriers on GaN are 2.3 eV for holes and 0.1 for electrons, against a measured 1.2 and 2.8 (Supardan and colleagues, 2019)."], "why_null": "On GaN, this method put the conduction edge about 3 eV too low for MgO, and 1.5 eV too high for an oxide of Al and Ti, so it gives no barrier for electrons for insulators like those.", "against_photoemission": "This very pair wasn't compared. In the check's MgO on GaN, the insulator's conduction edge over the channel's valence edge is 2.91 eV below one group's measured value, and the barrier for holes is 1.12 eV above one group's measured value. This design may miss by another amount.", "quench_ps": 13.8, "partly_crystallised": false, "strongest_bragg_peak_of_the_cations": 0.257, "barriers_ev": {"electrons": null, "holes": 0.715}, "r2scan_gap_at_one_k_point_ev": 1.202, "largest_force_left_ev_angstrom": 0.081, "structure_from_learned_potential": {"lattice_angstrom": [[9.567, 5.524, 0.0], [-9.567, 5.524, 0.0], [0.0, 0.0, 46.376]], "sites_fractional": [["Ga", 0.0056, 0.4993, 0.6064], ["Ga", 0.1689, 0.8374, 0.606], ["Ga", 0.9971, 0.9968, 0.6048], ["Ga", 0.1667, 0.3326, 0.605], ["Ga", 0.3387, 0.6659, 0.6034], ["Ga", 0.3374, 0.1694, 0.6042], ["Ga", 0.5019, 0.4998, 0.6015], ["Ga", 0.6661, 0.8288, 0.6034], ["Ga", 0.5, 0.0034, 0.6073], ["Ga", 0.6729, 0.3341, 0.6054], ["Ga", 0.8336, 0.6592, 0.6056], ["Ga", 0.8348, 0.168, 0.6034], ["N", 0.172, 0.6694, 0.5928], ["N", 0.3356, 0.0017, 0.5911], ["N", 0.1665, 0.1642, 0.5914], ["N", 0.3343, 0.4986, 0.5903], ["N", 0.5022, 0.8363, 0.5922], ["N", 0.5053, 0.335, 0.5911], ["N", 0.6697, 0.6657, 0.5905], ["N", 0.8307, 0.9964, 0.5912], ["N", 0.6652, 0.1649, 0.5911], ["N", 0.839, 0.4972, 0.5909], ["N", 0.9987, 0.8306, 0.5914], ["N", 0.0026, 0.3341, 0.5904], ["Ga", 0.1665, 0.6669, 0.5495], ["Ga", 0.3337, 0.9999, 0.5492], ["Ga", 0.1665, 0.1662, 0.5491], ["Ga", 0.3326, 0.4992, 0.5482], ["Ga", 0.5004, 0.8348, 0.5491], ["Ga", 0.501, 0.3329, 0.5486], ["Ga", 0.6682, 0.667, 0.5484], ["Ga", 0.8335, 0.9998, 0.5487], ["Ga", 0.6659, 0.1663, 0.5492], ["Ga", 0.8342, 0.4994, 0.5492], ["Ga", 0.9999, 0.8329, 0.5494], ["Ga", 0.0004, 0.334, 0.5488], ["N", 0.0, 0.5, 0.5352], ["N", 0.1667, 0.8333, 0.5352], ["N", 0.0, 0.0, 0.5352], ["N", 0.1667, 0.3333, 0.5352], ["N", 0.3333, 0.6667, 0.5352], ["N", 0.3333, 0.1667, 0.5352], ["N", 0.5, 0.5, 0.5352], ["N", 0.6667, 0.8333, 0.5352], ["N", 0.5, 0.0, 0.5352], ["N", 0.6667, 0.3333, 0.5352], ["N", 0.8333, 0.6667, 0.5352], ["N", 0.8333, 0.1667, 0.5352], ["Ga", 0.0, 0.5, 0.493], ["Ga", 0.1667, 0.8333, 0.493], ["Ga", 0.0, 0.0, 0.493], ["Ga", 0.1667, 0.3333, 0.493], ["Ga", 0.3333, 0.6667, 0.493], ["Ga", 0.3333, 0.1667, 0.493], ["Ga", 0.5, 0.5, 0.493], ["Ga", 0.6667, 0.8333, 0.493], ["Ga", 0.5, 0.0, 0.493], ["Ga", 0.6667, 0.3333, 0.493], ["Ga", 0.8333, 0.6667, 0.493], ["Ga", 0.8333, 0.1667, 0.493], ["N", 0.1667, 0.6667, 0.4792], ["N", 0.3333, 1.0, 0.4792], ["N", 0.1667, 0.1667, 0.4792], ["N", 0.3333, 0.5, 0.4792], ["N", 0.5, 0.8333, 0.4792], ["N", 0.5, 0.3333, 0.4792], ["N", 0.6667, 0.6667, 0.4792], ["N", 0.8333, 1.0, 0.4792], ["N", 0.6667, 0.1667, 0.4792], ["N", 0.8333, 0.5, 0.4792], ["N", 0.0, 0.8333, 0.4792], ["N", 1.0, 0.3333, 0.4792], ["Ga", 0.1667, 0.6667, 0.437], ["Ga", 0.3333, 1.0, 0.437], ["Ga", 0.1667, 0.1667, 0.437], ["Ga", 0.3333, 0.5, 0.437], ["Ga", 0.5, 0.8333, 0.437], ["Ga", 0.5, 0.3333, 0.437], ["Ga", 0.6667, 0.6667, 0.437], ["Ga", 0.8333, 1.0, 0.437], ["Ga", 0.6667, 0.1667, 0.437], ["Ga", 0.8333, 0.5, 0.437], ["Ga", 0.0, 0.8333, 0.437], ["Ga", 1.0, 0.3333, 0.437], ["N", 0.0, 0.5, 0.4232], ["N", 0.1667, 0.8333, 0.4232], ["N", 0.0, 0.0, 0.4232], ["N", 0.1667, 0.3333, 0.4232], ["N", 0.3333, 0.6667, 0.4232], ["N", 0.3333, 0.1667, 0.4232], ["N", 0.5, 0.5, 0.4232], ["N", 0.6667, 0.8333, 0.4232], ["N", 0.5, 0.0, 0.4232], ["N", 0.6667, 0.3333, 0.4232], ["N", 0.8333, 0.6667, 0.4232], ["N", 0.8333, 0.1667, 0.4232], ["Ga", 0.0, 0.5, 0.381], ["Ga", 0.1667, 0.8333, 0.381], ["Ga", 0.0, 0.0, 0.381], ["Ga", 0.1667, 0.3333, 0.381], ["Ga", 0.3333, 0.6667, 0.381], ["Ga", 0.3333, 0.1667, 0.381], ["Ga", 0.5, 0.5, 0.381], ["Ga", 0.6667, 0.8333, 0.381], ["Ga", 0.5, 0.0, 0.381], ["Ga", 0.6667, 0.3333, 0.381], ["Ga", 0.8333, 0.6667, 0.381], ["Ga", 0.8333, 0.1667, 0.381], ["N", 0.1667, 0.6667, 0.3672], ["N", 0.3333, 1.0, 0.3672], ["N", 0.1667, 0.1667, 0.3672], ["N", 0.3333, 0.5, 0.3672], ["N", 0.5, 0.8333, 0.3672], ["N", 0.5, 0.3333, 0.3672], ["N", 0.6667, 0.6667, 0.3672], ["N", 0.8333, 1.0, 0.3672], ["N", 0.6667, 0.1667, 0.3672], ["N", 0.8333, 0.5, 0.3672], ["N", 0.0, 0.8333, 0.3672], ["N", 1.0, 0.3333, 0.3672], ["H", 0.3333, 1.0, 0.3452], ["H", 0.1667, 0.1667, 0.3452], ["H", 0.3333, 0.5, 0.3452], ["H", 0.5, 0.8333, 0.3452], ["H", 0.6667, 0.6667, 0.3452], ["H", 0.6667, 0.1667, 0.3452], ["H", 0.8333, 0.5, 0.3452], ["H", 0.0, 0.8333, 0.3452], ["H", 1.0, 0.3333, 0.3452], ["Ga", 0.9951, 0.4954, 0.0032], ["Ga", 0.1643, 0.8303, 0.9992], ["Ga", 0.9969, 0.9966, 0.9979], ["Ga", 0.1635, 0.3307, 0.0022], ["Ga", 0.3309, 0.663, 0.0026], ["Ga", 0.33, 0.1625, 0.9995], ["Ga", 0.494, 0.497, 0.0003], ["Ga", 0.6665, 0.8294, 0.9987], ["Ga", 0.497, 0.9942, 0.9997], ["Ga", 0.6657, 0.3309, 0.0042], ["Ga", 0.8298, 0.6635, 0.9994], ["Ga", 0.8306, 0.1634, 0.0033], ["N", 0.1631, 0.6625, 0.0138], ["N", 0.3312, 0.9959, 0.0136], ["N", 0.1642, 0.1643, 0.0133], ["N", 0.3304, 0.4968, 0.0151], ["N", 0.4987, 0.8293, 0.0135], ["N", 0.4974, 0.3322, 0.0132], ["N", 0.6614, 0.6608, 0.0133], ["N", 0.8321, 0.9975, 0.0137], ["N", 0.6618, 0.1606, 0.015], ["N", 0.831, 0.4986, 0.0153], ["N", 0.9981, 0.8313, 0.0133], ["N", 0.998, 0.3309, 0.0151], ["Ga", 0.1665, 0.6671, 0.0565], ["Ga", 0.3331, 0.9993, 0.0557], ["Ga", 0.166, 0.1654, 0.0558], ["Ga", 0.3335, 0.4997, 0.057], ["Ga", 0.501, 0.8336, 0.056], ["Ga", 0.4988, 0.3332, 0.0562], ["Ga", 0.6663, 0.6662, 0.0557], ["Ga", 0.8337, 0.9989, 0.0559], ["Ga", 0.6655, 0.1649, 0.057], ["Ga", 0.8333, 0.501, 0.0571], ["Ga", 0.0, 0.8335, 0.0554], ["Ga", 0.0001, 0.3331, 0.0572], ["N", 0.0, 0.5, 0.0698], ["N", 0.1667, 0.8333, 0.0698], ["N", 0.0, 0.0, 0.0698], ["N", 0.1667, 0.3333, 0.0698], ["N", 0.3333, 0.6667, 0.0698], ["N", 0.3333, 0.1667, 0.0698], ["N", 0.5, 0.5, 0.0698], ["N", 0.6667, 0.8333, 0.0698], ["N", 0.5, 0.0, 0.0698], ["N", 0.6667, 0.3333, 0.0698], ["N", 0.8333, 0.6667, 0.0698], ["N", 0.8333, 0.1667, 0.0698], ["Ga", 0.0, 0.5, 0.112], ["Ga", 0.1667, 0.8333, 0.112], ["Ga", 0.0, 0.0, 0.112], ["Ga", 0.1667, 0.3333, 0.112], ["Ga", 0.3333, 0.6667, 0.112], ["Ga", 0.3333, 0.1667, 0.112], ["Ga", 0.5, 0.5, 0.112], ["Ga", 0.6667, 0.8333, 0.112], ["Ga", 0.5, 0.0, 0.112], ["Ga", 0.6667, 0.3333, 0.112], ["Ga", 0.8333, 0.6667, 0.112], ["Ga", 0.8333, 0.1667, 0.112], ["N", 0.1667, 0.6667, 0.1258], ["N", 0.3333, 1.0, 0.1258], ["N", 0.1667, 0.1667, 0.1258], ["N", 0.3333, 0.5, 0.1258], ["N", 0.5, 0.8333, 0.1258], ["N", 0.5, 0.3333, 0.1258], ["N", 0.6667, 0.6667, 0.1258], ["N", 0.8333, 1.0, 0.1258], ["N", 0.6667, 0.1667, 0.1258], ["N", 0.8333, 0.5, 0.1258], ["N", 0.0, 0.8333, 0.1258], ["N", 1.0, 0.3333, 0.1258], ["Ga", 0.1667, 0.6667, 0.168], ["Ga", 0.3333, 1.0, 0.168], ["Ga", 0.1667, 0.1667, 0.168], ["Ga", 0.3333, 0.5, 0.168], ["Ga", 0.5, 0.8333, 0.168], ["Ga", 0.5, 0.3333, 0.168], ["Ga", 0.6667, 0.6667, 0.168], ["Ga", 0.8333, 1.0, 0.168], ["Ga", 0.6667, 0.1667, 0.168], ["Ga", 0.8333, 0.5, 0.168], ["Ga", 0.0, 0.8333, 0.168], ["Ga", 1.0, 0.3333, 0.168], ["N", 0.0, 0.5, 0.1818], ["N", 0.1667, 0.8333, 0.1818], ["N", 0.0, 0.0, 0.1818], ["N", 0.1667, 0.3333, 0.1818], ["N", 0.3333, 0.6667, 0.1818], ["N", 0.3333, 0.1667, 0.1818], ["N", 0.5, 0.5, 0.1818], ["N", 0.6667, 0.8333, 0.1818], ["N", 0.5, 0.0, 0.1818], ["N", 0.6667, 0.3333, 0.1818], ["N", 0.8333, 0.6667, 0.1818], ["N", 0.8333, 0.1667, 0.1818], ["Ga", 0.0, 0.5, 0.224], ["Ga", 0.1667, 0.8333, 0.224], ["Ga", 0.0, 0.0, 0.224], ["Ga", 0.1667, 0.3333, 0.224], ["Ga", 0.3333, 0.6667, 0.224], ["Ga", 0.3333, 0.1667, 0.224], ["Ga", 0.5, 0.5, 0.224], ["Ga", 0.6667, 0.8333, 0.224], ["Ga", 0.5, 0.0, 0.224], ["Ga", 0.6667, 0.3333, 0.224], ["Ga", 0.8333, 0.6667, 0.224], ["Ga", 0.8333, 0.1667, 0.224], ["N", 0.1667, 0.6667, 0.2378], ["N", 0.3333, 1.0, 0.2378], ["N", 0.1667, 0.1667, 0.2378], ["N", 0.3333, 0.5, 0.2378], ["N", 0.5, 0.8333, 0.2378], ["N", 0.5, 0.3333, 0.2378], ["N", 0.6667, 0.6667, 0.2378], ["N", 0.8333, 1.0, 0.2378], ["N", 0.6667, 0.1667, 0.2378], ["N", 0.8333, 0.5, 0.2378], ["N", 0.0, 0.8333, 0.2378], ["N", 1.0, 0.3333, 0.2378], ["H", 0.3333, 1.0, 0.2598], ["H", 0.1667, 0.1667, 0.2598], ["H", 0.3333, 0.5, 0.2598], ["H", 0.5, 0.8333, 0.2598], ["H", 0.6667, 0.6667, 0.2598], ["H", 0.6667, 0.1667, 0.2598], ["H", 0.8333, 0.5, 0.2598], ["H", 0.0, 0.8333, 0.2598], ["H", 1.0, 0.3333, 0.2598], ["Mg", 0.439, 0.4662, 0.8404], ["Mg", 0.2895, 0.1922, 0.877], ["O", 0.8573, 0.1862, 0.8145], ["O", 0.2814, 0.5693, 0.7479], ["Mg", 0.6756, 0.5574, 0.8712], ["Mg", 0.437, 0.9877, 0.7521], ["O", 0.3591, 0.3649, 0.7411], ["O", 0.0421, 0.0391, 0.7524], ["O", 0.0183, 0.7696, 0.7387], ["Mg", 0.9947, 0.1876, 0.8446], ["O", 0.8823, 0.9883, 0.85], ["Mg", 0.4931, 0.0587, 0.8251], ["O", 0.2552, 0.7808, 0.7584], ["O", 0.4067, 0.3652, 0.8026], ["O", 0.3502, 0.9909, 0.7042], ["O", 0.2168, 0.166, 0.6974], ["Mg", 0.1976, 0.4145, 0.8761], ["Mg", 0.6993, 0.3509, 0.7254], ["Mg", 0.9396, 0.0981, 0.7781], ["O", 0.5027, 0.6291, 0.6895], ["O", 0.5426, 0.3478, 0.7036], ["O", 0.1645, 0.3279, 0.6441], ["O", 0.1846, 0.1724, 0.9134], ["Mg", 0.4898, 0.6827, 0.8874], ["Mg", 0.6347, 0.9405, 0.9359], ["O", 0.6397, 0.7869, 0.6462], ["Mg", 0.2127, 0.933, 0.8369], ["Mg", 0.389, 0.3143, 0.9236], ["P", 0.2178, 0.6327, 0.7682], ["P", 0.8246, 0.3266, 0.9509], ["P", 0.305, 0.4956, 0.949], ["O", 0.8384, 0.6436, 0.6443], ["O", 0.6816, 0.8306, 0.9603], ["Mg", 0.5181, 0.2895, 0.7819], ["Mg", 0.6875, 0.1793, 0.6645], ["Mg", 0.0209, 0.3713, 0.7978], ["Mg", 0.9877, 0.6578, 0.9423], ["O", 0.3201, 0.635, 0.961], ["O", 0.1295, 0.4239, 0.6975], ["Mg", 0.7921, 0.7728, 0.9361], ["Mg", 0.6864, 0.6211, 0.7924], ["Mg", 0.3248, 0.0219, 0.6622], ["Mg", 0.3816, 0.1764, 0.7197], ["Mg", 0.1628, 0.164, 0.6573], ["Mg", 0.2439, 0.1944, 0.8191], ["O", 0.7933, 0.9076, 0.793], ["P", 0.0816, 0.7956, 0.8936], ["O", 0.9936, 0.8268, 0.9156], ["O", 0.6381, 0.6106, 0.8335], ["Mg", 0.5765, 0.5049, 0.7339], ["O", 0.1691, 0.8638, 0.6449], ["O", 0.0227, 0.4939, 0.6462], ["Mg", 0.1981, 0.7948, 0.7154], ["Mg", 0.7042, 0.0691, 0.7252], ["O", 0.5833, 0.8467, 0.8568], ["O", 0.5563, 0.6373, 0.763], ["O", 0.4722, 0.8326, 0.9106], ["Mg", 0.5042, 0.1549, 0.9443], ["Mg", 0.7668, 0.2995, 0.8339], ["O", 0.6114, 0.1657, 0.744], ["O", 0.4697, 0.3978, 0.8798], ["O", 0.4313, 0.4761, 0.9589], ["Mg", 0.9977, 0.1236, 0.9287], ["O", 0.4898, 0.0188, 0.6469], ["O", 0.0534, 0.8162, 0.8625], ["O", 0.9505, 0.4685, 0.9615], ["O", 0.6195, 0.233, 0.8066], ["O", 0.9233, 0.847, 0.6978], ["Mg", 0.4353, 0.7011, 0.7228], ["Mg", 0.9072, 0.8646, 0.8229], ["O", 0.3509, 0.8776, 0.8425], ["O", 0.1122, 0.9907, 0.8102], ["O", 0.8624, 0.1901, 0.7534], ["O", 0.8959, 0.7184, 0.7962], ["Mg", 0.0264, 0.0437, 0.7122], ["O", 0.1932, 0.2642, 0.8528], ["O", 0.0363, 0.6388, 0.8994], ["Mg", 0.5565, 0.2649, 0.8727], ["O", 0.7496, 0.425, 0.8662], ["O", 0.1288, 0.2717, 0.7901], ["O", 0.8239, 0.3378, 0.6958], ["O", 0.362, 0.131, 0.845], ["O", 0.9833, 0.9932, 0.6452], ["Mg", 0.1966, 0.5818, 0.671], ["O", 0.7763, 0.5981, 0.7157], ["Mg", 0.2531, 0.3559, 0.7072], ["O", 0.6846, 0.7097, 0.899], ["O", 0.0565, 0.532, 0.7682], ["Mg", 0.1713, 0.0091, 0.9374], ["Mg", 0.7193, 0.974, 0.8254], ["Mg", 0.9601, 0.3066, 0.7196], ["Mg", 0.3613, 0.4766, 0.7749], ["Mg", 0.8923, 0.5477, 0.7877], ["O", 0.5658, 0.959, 0.7981], ["O", 0.8073, 0.0418, 0.9104], ["O", 0.5461, 0.8871, 0.7387], ["O", 0.0048, 0.0025, 0.9588], ["O", 0.6849, 0.3108, 0.9635], ["O", 0.2343, 0.8903, 0.9038], ["O", 0.3137, 0.7326, 0.6963], ["O", 0.3434, 0.1608, 0.9605], ["Mg", 0.2238, 0.1939, 0.7631], ["Mg", 0.7546, 0.891, 0.8797], ["O", 0.677, 0.3388, 0.6455], ["O", 0.3769, 0.6493, 0.645], ["O", 0.8341, 0.1672, 0.6424], ["P", 0.5103, 0.6492, 0.6569], ["O", 0.5109, 0.5189, 0.6437], ["Mg", 0.4002, 0.7383, 0.8317], ["Mg", 0.8029, 0.1965, 0.8886], ["P", 0.9227, 0.7191, 0.7121], ["O", 0.3544, 0.1182, 0.7624], ["O", 0.3026, 0.4934, 0.9164], ["O", 0.0076, 0.678, 0.6913], ["Mg", 0.7057, 0.1569, 0.7807], ["Mg", 0.6148, 0.8369, 0.7725], ["Mg", 0.8159, 0.0079, 0.6662], ["O", 0.634, 0.1314, 0.8634], ["O", 0.3477, 0.1923, 0.6443], ["Mg", 0.5229, 0.355, 0.6622], ["O", 0.5018, 0.9883, 0.9594], ["O", 0.1699, 0.3699, 0.9617], ["O", 0.6884, 0.457, 0.7653], ["O", 0.9457, 0.1448, 0.695], ["Mg", 0.9534, 0.5003, 0.8644], ["O", 0.9883, 0.3333, 0.872], ["O", 0.8422, 0.2045, 0.9627], ["Mg", 0.331, 0.8274, 0.9363], ["Mg", 0.8606, 0.4963, 0.6657], ["Mg", 0.0337, 0.8823, 0.7734], ["O", 0.811, 0.3215, 0.9191], ["Mg", 0.4654, 0.9131, 0.6849], ["O", 0.4546, 0.1876, 0.9082], ["Mg", 0.9849, 0.8195, 0.6578], ["Mg", 0.9988, 0.3089, 0.6643], ["O", 0.8286, 0.6509, 0.9606], ["O", 0.2778, 0.6268, 0.7981], ["Mg", 0.4831, 0.9371, 0.8755], ["O", 0.1681, 0.8121, 0.9596], ["O", 0.3502, 0.5745, 0.8571], ["O", 0.941, 0.4676, 0.8212], ["O", 0.6621, 0.0125, 0.6862]]}, "structure_after_r2scan": {"lattice_angstrom": [[9.567, 5.524, 0.0], [-9.567, 5.524, 0.0], [0.0, 0.0, 46.376]], "sites_fractional": [["Ga", 0.0052, 0.5023, 0.6062], ["Ga", 0.1692, 0.8396, 0.6054], ["Ga", 0.998, 0.0, 0.6047], ["Ga", 0.1681, 0.3347, 0.6044], ["Ga", 0.3381, 0.6678, 0.6038], ["Ga", 0.337, 0.1713, 0.6042], ["Ga", 0.5018, 0.5028, 0.6022], ["Ga", 0.6659, 0.8312, 0.6041], ["Ga", 0.5015, 0.0057, 0.6075], ["Ga", 0.6718, 0.3369, 0.6056], ["Ga", 0.8342, 0.6627, 0.6054], ["Ga", 0.8358, 0.1712, 0.6034], ["N", 0.1724, 0.6714, 0.5924], ["N", 0.3371, 0.0044, 0.5911], ["N", 0.1671, 0.1661, 0.5908], ["N", 0.3354, 0.5018, 0.5901], ["N", 0.5021, 0.8378, 0.5921], ["N", 0.5048, 0.3381, 0.591], ["N", 0.6694, 0.6682, 0.5906], ["N", 0.8304, 0.9987, 0.5913], ["N", 0.6661, 0.1683, 0.5912], ["N", 0.8384, 0.4997, 0.5909], ["N", 0.9993, 0.8335, 0.591], ["N", 0.0037, 0.3371, 0.5902], ["Ga", 0.1668, 0.6672, 0.5496], ["Ga", 0.3341, 0.0004, 0.5494], ["Ga", 0.1666, 0.1663, 0.5491], ["Ga", 0.3329, 0.4998, 0.5484], ["Ga", 0.5004, 0.8351, 0.5494], ["Ga", 0.501, 0.3335, 0.5489], ["Ga", 0.6681, 0.6673, 0.5487], ["Ga", 0.8332, 0.9999, 0.549], ["Ga", 0.6658, 0.1667, 0.5494], ["Ga", 0.8342, 0.4997, 0.5493], ["Ga", 0.9999, 0.8333, 0.5494], ["Ga", 0.0006, 0.3344, 0.5489], ["N", 0.0, 0.5, 0.5352], ["N", 0.1667, 0.8333, 0.5352], ["N", 0.0, 0.0, 0.5352], ["N", 0.1667, 0.3333, 0.5352], ["N", 0.3333, 0.6667, 0.5352], ["N", 0.3333, 0.1667, 0.5352], ["N", 0.5, 0.5, 0.5352], ["N", 0.6667, 0.8333, 0.5352], ["N", 0.5, 0.0, 0.5352], ["N", 0.6667, 0.3333, 0.5352], ["N", 0.8333, 0.6667, 0.5352], ["N", 0.8333, 0.1667, 0.5352], ["Ga", 0.0, 0.5, 0.493], ["Ga", 0.1667, 0.8333, 0.493], ["Ga", 0.0, 0.0, 0.493], ["Ga", 0.1667, 0.3333, 0.493], ["Ga", 0.3333, 0.6667, 0.493], ["Ga", 0.3333, 0.1667, 0.493], ["Ga", 0.5, 0.5, 0.493], ["Ga", 0.6667, 0.8333, 0.493], ["Ga", 0.5, 0.0, 0.493], ["Ga", 0.6667, 0.3333, 0.493], ["Ga", 0.8333, 0.6667, 0.493], ["Ga", 0.8333, 0.1667, 0.493], ["N", 0.1667, 0.6667, 0.4792], ["N", 0.3333, 1.0, 0.4792], ["N", 0.1667, 0.1667, 0.4792], ["N", 0.3333, 0.5, 0.4792], ["N", 0.5, 0.8333, 0.4792], ["N", 0.5, 0.3333, 0.4792], ["N", 0.6667, 0.6667, 0.4792], ["N", 0.8333, 1.0, 0.4792], ["N", 0.6667, 0.1667, 0.4792], ["N", 0.8333, 0.5, 0.4792], ["N", 0.0, 0.8333, 0.4792], ["N", 1.0, 0.3333, 0.4792], ["Ga", 0.1667, 0.6667, 0.437], ["Ga", 0.3333, 1.0, 0.437], ["Ga", 0.1667, 0.1667, 0.437], ["Ga", 0.3333, 0.5, 0.437], ["Ga", 0.5, 0.8333, 0.437], ["Ga", 0.5, 0.3333, 0.437], ["Ga", 0.6667, 0.6667, 0.437], ["Ga", 0.8333, 1.0, 0.437], ["Ga", 0.6667, 0.1667, 0.437], ["Ga", 0.8333, 0.5, 0.437], ["Ga", 0.0, 0.8333, 0.437], ["Ga", 1.0, 0.3333, 0.437], ["N", 0.0, 0.5, 0.4232], ["N", 0.1667, 0.8333, 0.4232], ["N", 0.0, 0.0, 0.4232], ["N", 0.1667, 0.3333, 0.4232], ["N", 0.3333, 0.6667, 0.4232], ["N", 0.3333, 0.1667, 0.4232], ["N", 0.5, 0.5, 0.4232], ["N", 0.6667, 0.8333, 0.4232], ["N", 0.5, 0.0, 0.4232], ["N", 0.6667, 0.3333, 0.4232], ["N", 0.8333, 0.6667, 0.4232], ["N", 0.8333, 0.1667, 0.4232], ["Ga", 0.0, 0.5, 0.381], ["Ga", 0.1667, 0.8333, 0.381], ["Ga", 0.0, 0.0, 0.381], ["Ga", 0.1667, 0.3333, 0.381], ["Ga", 0.3333, 0.6667, 0.381], ["Ga", 0.3333, 0.1667, 0.381], ["Ga", 0.5, 0.5, 0.381], ["Ga", 0.6667, 0.8333, 0.381], ["Ga", 0.5, 0.0, 0.381], ["Ga", 0.6667, 0.3333, 0.381], ["Ga", 0.8333, 0.6667, 0.381], ["Ga", 0.8333, 0.1667, 0.381], ["N", 0.1667, 0.6667, 0.3672], ["N", 0.3333, 1.0, 0.3672], ["N", 0.1667, 0.1667, 0.3672], ["N", 0.3333, 0.5, 0.3672], ["N", 0.5, 0.8333, 0.3672], ["N", 0.5, 0.3333, 0.3672], ["N", 0.6667, 0.6667, 0.3672], ["N", 0.8333, 1.0, 0.3672], ["N", 0.6667, 0.1667, 0.3672], ["N", 0.8333, 0.5, 0.3672], ["N", 0.0, 0.8333, 0.3672], ["N", 1.0, 0.3333, 0.3672], ["H", 0.3333, 1.0, 0.3452], ["H", 0.1667, 0.1667, 0.3452], ["H", 0.3333, 0.5, 0.3452], ["H", 0.5, 0.8333, 0.3452], ["H", 0.6667, 0.6667, 0.3452], ["H", 0.6667, 0.1667, 0.3452], ["H", 0.8333, 0.5, 0.3452], ["H", 0.0, 0.8333, 0.3452], ["H", 1.0, 0.3333, 0.3452], ["Ga", 0.9961, 0.4973, 0.0027], ["Ga", 0.1645, 0.8319, 0.9992], ["Ga", 0.9981, 0.9998, 0.9975], ["Ga", 0.164, 0.3328, 0.0018], ["Ga", 0.3315, 0.6654, 0.0023], ["Ga", 0.3302, 0.164, 0.9995], ["Ga", 0.4939, 0.4988, 0.9996], ["Ga", 0.667, 0.8317, 0.9978], ["Ga", 0.4973, 0.9962, 0.9994], ["Ga", 0.6669, 0.3333, 0.0036], ["Ga", 0.829, 0.6652, 0.9988], ["Ga", 0.8311, 0.1656, 0.0027], ["N", 0.1637, 0.6636, 0.014], ["N", 0.3317, 0.9974, 0.0138], ["N", 0.1653, 0.1671, 0.0135], ["N", 0.3314, 0.4989, 0.015], ["N", 0.4996, 0.8314, 0.0134], ["N", 0.4988, 0.3348, 0.0131], ["N", 0.6612, 0.663, 0.013], ["N", 0.8323, 0.9995, 0.0134], ["N", 0.6627, 0.163, 0.0149], ["N", 0.832, 0.5007, 0.0151], ["N", 0.9978, 0.8331, 0.0131], ["N", 0.9985, 0.3326, 0.0151], ["Ga", 0.1664, 0.6672, 0.0563], ["Ga", 0.3331, 0.9994, 0.0556], ["Ga", 0.166, 0.1658, 0.0556], ["Ga", 0.3336, 0.4999, 0.0567], ["Ga", 0.5011, 0.8339, 0.0556], ["Ga", 0.499, 0.3337, 0.0559], ["Ga", 0.6661, 0.6664, 0.0553], ["Ga", 0.8336, 0.9991, 0.0555], ["Ga", 0.6655, 0.1652, 0.0567], ["Ga", 0.8333, 0.5013, 0.0567], ["Ga", 0.9998, 0.8337, 0.0551], ["Ga", 0.0001, 0.3333, 0.0569], ["N", 0.0, 0.5, 0.0698], ["N", 0.1667, 0.8333, 0.0698], ["N", 0.0, 0.0, 0.0698], ["N", 0.1667, 0.3333, 0.0698], ["N", 0.3333, 0.6667, 0.0698], ["N", 0.3333, 0.1667, 0.0698], ["N", 0.5, 0.5, 0.0698], ["N", 0.6667, 0.8333, 0.0698], ["N", 0.5, 0.0, 0.0698], ["N", 0.6667, 0.3333, 0.0698], ["N", 0.8333, 0.6667, 0.0698], ["N", 0.8333, 0.1667, 0.0698], ["Ga", 0.0, 0.5, 0.112], ["Ga", 0.1667, 0.8333, 0.112], ["Ga", 0.0, 0.0, 0.112], ["Ga", 0.1667, 0.3333, 0.112], ["Ga", 0.3333, 0.6667, 0.112], ["Ga", 0.3333, 0.1667, 0.112], ["Ga", 0.5, 0.5, 0.112], ["Ga", 0.6667, 0.8333, 0.112], ["Ga", 0.5, 0.0, 0.112], ["Ga", 0.6667, 0.3333, 0.112], ["Ga", 0.8333, 0.6667, 0.112], ["Ga", 0.8333, 0.1667, 0.112], ["N", 0.1667, 0.6667, 0.1258], ["N", 0.3333, 1.0, 0.1258], ["N", 0.1667, 0.1667, 0.1258], ["N", 0.3333, 0.5, 0.1258], ["N", 0.5, 0.8333, 0.1258], ["N", 0.5, 0.3333, 0.1258], ["N", 0.6667, 0.6667, 0.1258], ["N", 0.8333, 1.0, 0.1258], ["N", 0.6667, 0.1667, 0.1258], ["N", 0.8333, 0.5, 0.1258], ["N", 0.0, 0.8333, 0.1258], ["N", 1.0, 0.3333, 0.1258], ["Ga", 0.1667, 0.6667, 0.168], ["Ga", 0.3333, 1.0, 0.168], ["Ga", 0.1667, 0.1667, 0.168], ["Ga", 0.3333, 0.5, 0.168], ["Ga", 0.5, 0.8333, 0.168], ["Ga", 0.5, 0.3333, 0.168], ["Ga", 0.6667, 0.6667, 0.168], ["Ga", 0.8333, 1.0, 0.168], ["Ga", 0.6667, 0.1667, 0.168], ["Ga", 0.8333, 0.5, 0.168], ["Ga", 0.0, 0.8333, 0.168], ["Ga", 1.0, 0.3333, 0.168], ["N", 0.0, 0.5, 0.1818], ["N", 0.1667, 0.8333, 0.1818], ["N", 0.0, 0.0, 0.1818], ["N", 0.1667, 0.3333, 0.1818], ["N", 0.3333, 0.6667, 0.1818], ["N", 0.3333, 0.1667, 0.1818], ["N", 0.5, 0.5, 0.1818], ["N", 0.6667, 0.8333, 0.1818], ["N", 0.5, 0.0, 0.1818], ["N", 0.6667, 0.3333, 0.1818], ["N", 0.8333, 0.6667, 0.1818], ["N", 0.8333, 0.1667, 0.1818], ["Ga", 0.0, 0.5, 0.224], ["Ga", 0.1667, 0.8333, 0.224], ["Ga", 0.0, 0.0, 0.224], ["Ga", 0.1667, 0.3333, 0.224], ["Ga", 0.3333, 0.6667, 0.224], ["Ga", 0.3333, 0.1667, 0.224], ["Ga", 0.5, 0.5, 0.224], ["Ga", 0.6667, 0.8333, 0.224], ["Ga", 0.5, 0.0, 0.224], ["Ga", 0.6667, 0.3333, 0.224], ["Ga", 0.8333, 0.6667, 0.224], ["Ga", 0.8333, 0.1667, 0.224], ["N", 0.1667, 0.6667, 0.2378], ["N", 0.3333, 1.0, 0.2378], ["N", 0.1667, 0.1667, 0.2378], ["N", 0.3333, 0.5, 0.2378], ["N", 0.5, 0.8333, 0.2378], ["N", 0.5, 0.3333, 0.2378], ["N", 0.6667, 0.6667, 0.2378], ["N", 0.8333, 1.0, 0.2378], ["N", 0.6667, 0.1667, 0.2378], ["N", 0.8333, 0.5, 0.2378], ["N", 0.0, 0.8333, 0.2378], ["N", 1.0, 0.3333, 0.2378], ["H", 0.3333, 1.0, 0.2598], ["H", 0.1667, 0.1667, 0.2598], ["H", 0.3333, 0.5, 0.2598], ["H", 0.5, 0.8333, 0.2598], ["H", 0.6667, 0.6667, 0.2598], ["H", 0.6667, 0.1667, 0.2598], ["H", 0.8333, 0.5, 0.2598], ["H", 0.0, 0.8333, 0.2598], ["H", 1.0, 0.3333, 0.2598], ["Mg", 0.4236, 0.4724, 0.8403], ["Mg", 0.2898, 0.2094, 0.8772], ["O", 0.8454, 0.2145, 0.8136], ["O", 0.2736, 0.5932, 0.7488], ["Mg", 0.6715, 0.5743, 0.869], ["Mg", 0.4418, 0.0087, 0.7591], ["O", 0.3543, 0.3953, 0.7412], ["O", 0.0479, 0.0681, 0.754], ["O", 0.0287, 0.7955, 0.7383], ["Mg", 0.0063, 0.2191, 0.8392], ["O", 0.8847, 0.0207, 0.8481], ["Mg", 0.4897, 0.0855, 0.826], ["O", 0.2566, 0.8082, 0.7613], ["O", 0.3877, 0.3759, 0.8005], ["O", 0.3532, 0.009, 0.7029], ["O", 0.2245, 0.1829, 0.6982], ["Mg", 0.1947, 0.4324, 0.8766], ["Mg", 0.7018, 0.3773, 0.7259], ["Mg", 0.933, 0.1217, 0.777], ["O", 0.499, 0.6378, 0.6898], ["O", 0.5411, 0.3673, 0.7043], ["O", 0.1689, 0.3307, 0.643], ["O", 0.1875, 0.1823, 0.9138], ["Mg", 0.4937, 0.7019, 0.8861], ["Mg", 0.6369, 0.9471, 0.935], ["O", 0.6346, 0.7904, 0.646], ["Mg", 0.2096, 0.9457, 0.8385], ["Mg", 0.3959, 0.3264, 0.9234], ["P", 0.2154, 0.6575, 0.77], ["P", 0.8268, 0.3301, 0.9506], ["P", 0.3041, 0.5011, 0.9489], ["O", 0.8414, 0.6526, 0.644], ["O", 0.6822, 0.8349, 0.9593], ["Mg", 0.5149, 0.314, 0.782], ["Mg", 0.6923, 0.1915, 0.6644], ["Mg", 0.0137, 0.3986, 0.7984], ["Mg", 0.9861, 0.6611, 0.9426], ["O", 0.3226, 0.6412, 0.9611], ["O", 0.1321, 0.4427, 0.6962], ["Mg", 0.7866, 0.7714, 0.9343], ["Mg", 0.6826, 0.6472, 0.7909], ["Mg", 0.3292, 0.0236, 0.6612], ["Mg", 0.3857, 0.1873, 0.7206], ["Mg", 0.163, 0.1688, 0.6586], ["Mg", 0.2411, 0.2042, 0.8201], ["O", 0.7841, 0.9364, 0.7924], ["P", 0.0828, 0.8051, 0.8951], ["O", 0.9872, 0.8289, 0.9161], ["O", 0.6209, 0.6166, 0.8314], ["Mg", 0.5727, 0.5259, 0.733], ["O", 0.1702, 0.8668, 0.6441], ["O", 0.0218, 0.5027, 0.6458], ["Mg", 0.2092, 0.8196, 0.7171], ["Mg", 0.6968, 0.0965, 0.7264], ["O", 0.5858, 0.8677, 0.8556], ["O", 0.5532, 0.6671, 0.7609], ["O", 0.4727, 0.846, 0.9098], ["Mg", 0.5059, 0.1593, 0.9444], ["Mg", 0.7657, 0.3268, 0.8344], ["O", 0.6052, 0.1919, 0.7449], ["O", 0.471, 0.4118, 0.8804], ["O", 0.4312, 0.4809, 0.9583], ["Mg", 0.9989, 0.1302, 0.9282], ["O", 0.4968, 0.0249, 0.6469], ["O", 0.0538, 0.8195, 0.8638], ["O", 0.9516, 0.4724, 0.9616], ["O", 0.6152, 0.2623, 0.8077], ["O", 0.9286, 0.8645, 0.6976], ["Mg", 0.4344, 0.7125, 0.7241], ["Mg", 0.9054, 0.8971, 0.8199], ["O", 0.3537, 0.8981, 0.8433], ["O", 0.112, 0.0038, 0.8115], ["O", 0.8599, 0.2152, 0.7522], ["O", 0.8911, 0.7489, 0.7939], ["Mg", 0.035, 0.0618, 0.7136], ["O", 0.2015, 0.2883, 0.8532], ["O", 0.0486, 0.6514, 0.9011], ["Mg", 0.5641, 0.2867, 0.8745], ["O", 0.753, 0.4496, 0.8673], ["O", 0.1054, 0.2807, 0.7955], ["O", 0.8195, 0.3511, 0.6959], ["O", 0.3586, 0.1463, 0.8454], ["O", 0.9859, 0.9992, 0.6447], ["Mg", 0.1919, 0.606, 0.6722], ["O", 0.7837, 0.6163, 0.7164], ["Mg", 0.2536, 0.3713, 0.7059], ["O", 0.6858, 0.7274, 0.8969], ["O", 0.0544, 0.5618, 0.7699], ["Mg", 0.1757, 0.021, 0.937], ["Mg", 0.7155, 0.0068, 0.8249], ["Mg", 0.961, 0.3218, 0.7177], ["Mg", 0.3653, 0.51, 0.7748], ["Mg", 0.8881, 0.5765, 0.7886], ["O", 0.5573, 0.9913, 0.7954], ["O", 0.8097, 0.0532, 0.9098], ["O", 0.5371, 0.9087, 0.7372], ["O", 0.0106, 0.0139, 0.9588], ["O", 0.6867, 0.3141, 0.9631], ["O", 0.2332, 0.908, 0.9055], ["O", 0.3171, 0.7503, 0.6971], ["O", 0.3449, 0.1625, 0.9609], ["Mg", 0.2292, 0.2277, 0.7652], ["Mg", 0.7606, 0.9108, 0.8777], ["O", 0.6744, 0.3467, 0.6454], ["O", 0.3713, 0.6526, 0.6451], ["O", 0.8392, 0.1789, 0.6423], ["P", 0.5051, 0.6542, 0.6572], ["O", 0.5068, 0.5236, 0.6441], ["Mg", 0.3956, 0.7538, 0.8331], ["Mg", 0.8123, 0.2096, 0.8867], ["P", 0.9296, 0.7378, 0.7123], ["O", 0.3488, 0.137, 0.7634], ["O", 0.298, 0.5004, 0.9165], ["O", 0.0124, 0.6945, 0.6913], ["Mg", 0.7072, 0.1926, 0.7813], ["Mg", 0.6091, 0.8647, 0.7717], ["Mg", 0.825, 0.0243, 0.6676], ["O", 0.6384, 0.1526, 0.8629], ["O", 0.3467, 0.1939, 0.6441], ["Mg", 0.5177, 0.359, 0.663], ["O", 0.5025, 0.992, 0.9594], ["O", 0.1703, 0.3756, 0.9619], ["O", 0.6813, 0.4832, 0.7655], ["O", 0.9651, 0.1663, 0.6934], ["Mg", 0.9566, 0.5246, 0.8646], ["O", 0.9906, 0.3555, 0.8696], ["O", 0.8439, 0.208, 0.9625], ["Mg", 0.3296, 0.8334, 0.9359], ["Mg", 0.8597, 0.5058, 0.6659], ["Mg", 0.0508, 0.9106, 0.7732], ["O", 0.8165, 0.3272, 0.9188], ["Mg", 0.4764, 0.9317, 0.6897], ["O", 0.4605, 0.1992, 0.9088], ["Mg", 0.9881, 0.8271, 0.6581], ["Mg", 0.0106, 0.3233, 0.6629], ["O", 0.8233, 0.6514, 0.9601], ["O", 0.278, 0.6463, 0.7991], ["Mg", 0.4893, 0.9588, 0.8754], ["O", 0.1665, 0.8109, 0.9601], ["O", 0.3476, 0.5918, 0.8578], ["O", 0.938, 0.4975, 0.8217], ["O", 0.6745, 0.0341, 0.6876]]}, "definitions": "The barrier for holes is the channel's valence edge less the insulator's, and that for electrons is the insulator's conduction edge less the channel's. By our own rule, the glass's valence edge passes over one filled level for every 20 anions, which in oxides usually puts it 0.2 to 0.7 eV under the highest, and with nitrogen can put it further. Its conduction edge passes over up to as many empty levels that are spread over fewer than ten atoms.", "run_times": ["r²SCAN and HSE06 on the channel's crystal (4 atoms): 11 s on 16 vCPUs (Intel Xeon).", "melt, quench and vibrations of the glass with PET-MAD, 6 runs (129 atoms): 1,423 to 2,950 s each on 4 vCPUs (AMD EPYC, Intel Xeon).", "r²SCAN relaxation of the glass in the DFT code, 6 runs (129 atoms): 160 to 413 s each on 16 vCPUs (Intel Xeon).", "levels of the glass in the DFT code, once with HSE06 and twice with dielectric-dependent PBE0, 6 runs (129 atoms): 601 to 779 s each on 16 vCPUs (Intel Xeon).", "melt and quench of the insulator on the channel with PET-MAD, 10 runs (310 atoms): 1,066 to 3,032 s each on 16 vCPUs (AMD EPYC, Intel Xeon).", "r²SCAN relaxation of the stack in the DFT code, 10 runs (400 atoms): 438 to 1,544 s each on 16 vCPUs (Intel Xeon)."]}